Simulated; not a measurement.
{"material": "amorphous SiO₂/largely crystalline HfO₂ with an oxide layer of 75% W and 25% Yb", "family": "dipole layers between amorphous silica and largely crystalline hafnia", "design": {"dopant": "W", "codopant": "Yb", "share": 25}, "added_cations_1e14_per_cm2": {"W": 5.44, "Yb": 1.81}, "method": "Learned potentials made this structure. NEP89 quenched the two films, and PET-MAD relaxed them, and then, with every mass set to 25 u, melted the middle of the stack at 5000 K, held it at 3200 K for 4.5 ps, cooled it to 1400 K in 9 ps and then to 100 K, and relaxed it. r²SCAN in VASP at 420 eV (PAW, Γ point, dipole correction) then relaxed it for up to 12 steps, towards 0.12 eV/Å. Atoms tagged 0 stayed where the potentials put them, and those tagged 2 moved as one body. A threshold shift is the vacuum step of a blank, which is the same stack with a layer of HfO₂, less this stack's. The learned potential is poor for open 4f shells, so it melted Lu in place of Yb, and only the DFT relaxation tells the two apart. There Yb is trivalent, with its 4f electrons held in the core, so their levels are left out of the gap. Our DFT code has no PAW file of Eu, Gd or Yb with 4f in the core, so VASP calculated these cells. The undoped ones are our DFT code's.", "check_against_measurements": "This method missed its check: for six elements, differences between mean shifts were 0.32 V off, where 0.25 was allowed and predicting no change gives 0.44. That supports a large change's direction, and not its size. The other quantities are unchecked. No measured shift was compared for W. No measured shift was compared for Yb.", "limits": "There is no silicon channel, gate metal or fixed charge, and the layer was put at the interface by hand. The potentials have no explicit long-range electrostatics. PET-MAD's energies favour large dipoles more than r²SCAN's do, so it probably exaggerates differences between layers. The slab's free faces can set its gap. The melt's height is fixed by an assumed volume for each oxide, which the added thickness mostly repeats.", "note": "This is one small glass. Its step scatters from glass to glass by 0.6 to 1.2 V, depending on the layer, so only the mean of many is a prediction. A state's shares are of its weight inside VASP's PAW spheres, and another division would give other shares.", "zero_of_the_shifts": "The blank only adds HfO₂ to HfO₂, which should shift nothing, yet its vacuum step lies 0.26 ± 0.05 V from that of the stack with no layer, for an unknown cause. So the zero of these shifts is unsure by about that much, and those from the blank were mostly more negative than the measured ones. This layer's mean shift is negative from the blank and positive from the stack with no layer, so the calculation doesn't show which way it moves a threshold.", "threshold_shift_of_all_cells_V": {"mean": -0.183, "standard_error": 0.09, "cells": 126, "mean_from_the_stack_with_no_layer": 0.083}, "r2SCAN": {"vacuum_step_hafnia_less_silica_eV": -0.698, "slab_gap_eV": 2.507, "highest_filled_state_shares": {"O": 0.95, "Si": 0.0, "Hf": 0.05, "W": 0.0, "Yb": 0.0}, "lowest_empty_state_shares": {"O": 0.19, "Si": 0.0, "Hf": 0.05, "W": 0.75, "Yb": 0.01}, "threshold_shift_V": -0.698, "largest_force_left_eV_per_angstrom": 0.429, "dopants": {"W": {"effective_coordination_number": 4.5, "oxygen_bond_angstrom": 1.843, "share_of_its_oxygens_on_Si": 0.12, "share_of_its_oxygens_on_Hf": 0.62}, "Yb": {"effective_coordination_number": 4.2, "oxygen_bond_angstrom": 2.136, "share_of_its_oxygens_on_Si": 0.67, "share_of_its_oxygens_on_Hf": 0.11}}, "Si_O_Si_bridges": 43, "oxygens_on_one_Si": 10, "O_O_bonds": 0}, "structure_from_the_learned_potentials": {"cell_angstrom": [10.5, 10.5, 30.0], "elements": "O O Si O Si O O O O O Si Si O O O O O O O Si O O Si O O O O O Si O O O O Si O Si O Si O O Si O O O Si O O O Si O Si Si Si Si Si O O O O O O O O O Si Si Si Si O Si O Si O O O Hf O O O O O O O Hf Hf O O O O O Hf Hf O O O O O O Hf Hf O O Hf O Hf O O Hf Hf O Hf Hf O O Hf O Hf O O Hf O O O O O O Hf O Hf O O Hf O O O Hf O Hf Hf O O Hf Hf O O W O O O O O O O Yb O W O O O O W O O W O Yb W O W O O O O", "tags": "11101100100001111100010011001010101110101001101101000000001100000111111121221212111222211121221111211111122112211222122221212222112211121122211211111111111111111111111111111", "positions_angstrom": [[1.608, 6.129, 11.754], [10.106, 4.207, 8.965], [1.999, 0.499, 9.289], [2.556, 7.418, 8.522], [1.153, 2.009, 11.608], [4.256, 8.327, 20.535], [2.048, 0.667, 7.694], [3.734, 3.728, 5.761], [1.306, 9.587, 9.636], [0.396, 8.59, 7.477], [4.088, 7.032, 8.171], [5.14, 9.681, 6.642], [4.251, 5.845, 7.084], [2.486, 1.389, 12.262], [2.773, 9.256, 11.986], [8.213, 2.475, 13.764], [0.247, 7.241, 9.752], [9.989, 7.591, 12.288], [7.866, 5.01, 7.372], [4.957, 4.532, 6.445], [5.914, 10.472, 7.844], [7.999, 0.137, 9.384], [1.022, 4.642, 8.335], [4.654, 8.32, 7.381], [6.343, 2.16, 10.342], [6.593, 8.598, 9.927], [7.579, 8.41, 7.673], [7.849, 2.363, 8.111], [9.654, 1.754, 13.857], [9.134, 9.117, 5.6], [10.386, 1.492, 12.454], [1.551, 3.405, 7.423], [7.47, 4.48, 9.709], [1.189, 8.236, 8.825], [6.905, 9.944, 13.76], [0.102, 6.554, 11.197], [4.806, 6.82, 9.631], [7.139, 3.821, 8.191], [6.243, 4.325, 13.409], [9.204, 5.132, 5.229], [2.286, 4.734, 11.112], [6.347, 9.361, 5.567], [3.873, 10.435, 5.969], [2.08, 4.942, 9.492], [5.408, 9.648, 13.19], [7.524, 7.031, 5.486], [6.309, 6.15, 11.591], [1.084, 1.61, 10.027], [2.306, 0.413, 6.111], [3.449, 0.453, 10.02], [7.704, 5.474, 5.823], [7.001, 9.549, 8.667], [0.225, 5.644, 5.616], [2.143, 3.384, 5.881], [7.676, 8.526, 6.047], [5.615, 3.677, 7.662], [6.231, 4.824, 5.417], [2.024, 1.841, 5.378], [1.238, 3.617, 11.652], [8.885, 2.561, 10.544], [0.423, 7.21, 5.16], [0.58, 5.734, 7.21], [1.295, 9.807, 5.445], [1.266, 4.502, 5.052], [0.193, 8.676, 5.885], [5.792, 7.5, 10.793], [9.071, 4.134, 10.165], [7.724, 1.716, 9.662], [9.54, 5.294, 11.203], [7.946, 10.087, 14.994], [4.9, 0.408, 12.291], [3.411, 0.193, 11.652], [9.205, 6.84, 23.113], [9.093, 4.77, 18.689], [7.455, 9.593, 24.887], [5.708, 8.304, 24.507], [0.121, 2.65, 14.798], [2.209, 4.32, 22.924], [7.276, 0.225, 16.283], [3.959, 1.91, 24.946], [9.878, 6.081, 14.948], [7.305, 0.318, 21.305], [10.171, 2.912, 20.03], [9.211, 3.062, 24.512], [0.457, 0.476, 23.413], [5.713, 4.312, 22.927], [0.461, 1.91, 24.94], [7.414, 5.37, 15.288], [2.512, 6.198, 19.259], [5.656, 2.617, 19.263], [9.206, 8.305, 24.506], [9.813, 2.882, 18.054], [3.952, 9.594, 24.881], [7.456, 7.153, 24.934], [4.039, 0.608, 21.294], [0.836, 1.548, 17.692], [4.154, 5.16, 21.284], [5.909, 7.247, 15.478], [7.457, 5.721, 23.407], [8.94, 5.618, 16.859], [1.054, 8.332, 19.879], [2.725, 3.624, 17.191], [2.313, 4.829, 20.656], [9.167, 9.769, 19.499], [5.502, 9.85, 20.827], [3.954, 7.155, 24.933], [3.957, 4.35, 24.879], [2.204, 1.159, 20.646], [6.472, 1.085, 17.92], [0.452, 9.596, 24.878], [3.955, 5.724, 23.407], [9.122, 4.684, 20.735], [7.305, 5.516, 21.221], [7.461, 1.908, 24.948], [3.958, 0.476, 23.419], [0.459, 4.351, 24.875], [4.615, 3.528, 17.734], [5.711, 9.563, 22.929], [2.208, 6.843, 23.109], [5.711, 3.059, 24.514], [2.21, 1.591, 23.125], [4.866, 5.044, 16.304], [5.707, 6.837, 23.117], [2.463, 10.444, 19.116], [2.204, 9.566, 22.923], [9.209, 4.316, 22.924], [2.21, 3.062, 24.509], [5.71, 1.587, 23.132], [7.133, 3.394, 15.113], [0.364, 0.706, 21.269], [9.208, 1.591, 23.128], [7.458, 0.474, 23.42], [5.983, 10.032, 18.942], [0.478, 5.37, 21.279], [8.677, 8.616, 15.28], [2.206, 8.307, 24.503], [2.394, 9.515, 16.736], [5.947, 4.173, 20.717], [0.456, 5.726, 23.402], [7.462, 4.349, 24.882], [9.201, 9.566, 22.927], [8.932, 1.255, 20.606], [2.97, 8.102, 19.144], [0.457, 7.155, 24.929], [2.19, 4.55, 14.594], [6.279, 6.19, 13.79], [5.376, 8.382, 12.107], [4.349, 9.259, 14.32], [0.327, 4.361, 16.812], [4.432, 7.671, 17.744], [7.749, 7.176, 13.443], [4.518, 6.434, 13.588], [5.9, 2.602, 16.464], [5.788, 3.97, 11.297], [8.334, 1.586, 18.618], [5.608, 6.49, 17.124], [2.585, 2.972, 20.02], [7.332, 6.638, 17.668], [9.111, 6.983, 20.304], [4.154, 1.258, 17.579], [1.572, 3.453, 15.738], [9.32, 0.319, 14.522], [7.771, 3.047, 20.92], [9.886, 8.153, 19.289], [5.428, 5.132, 18.761], [2.942, 7.978, 13.554], [9.735, 7.621, 14.141], [0.878, 8.221, 14.403], [2.465, 0.678, 17.211], [9.901, 7.368, 17.639], [2.357, 1.647, 15.602], [3.798, 4.393, 11.376], [8.486, 3.52, 16.563]]}, "structure_after_r2SCAN": {"cell_angstrom": [10.5, 10.5, 30.0], "elements": "O O Si O Si O O O O O Si Si O O O O O O O Si O O Si O O O O O Si O O O O Si O Si O Si O O Si O O O Si O O O Si O Si Si Si Si Si O O O O O O O O O Si Si Si Si O Si O Si O O O Hf O O O O O O O Hf Hf O O O O O Hf Hf O O O O O O Hf Hf O O Hf O Hf O O Hf Hf O Hf Hf O O Hf O Hf O O Hf O O O O O O Hf O Hf O O Hf O O O Hf O Hf Hf O O Hf Hf O O W O O O O O O O Yb O W O O O O W O O W O Yb W O W O O O O", "tags": "11101100100001111100010011001010101110101001101101000000001100000111111121221212111222211121221111211111122112211222122221212222112211121122211211111111111111111111111111111", "positions_angstrom": [[1.581, 6.132, 11.735], [10.111, 4.185, 8.965], [2.065, 0.478, 9.293], [2.556, 7.418, 8.522], [1.212, 2.022, 11.577], [4.433, 7.592, 20.446], [2.048, 0.667, 7.694], [3.734, 3.728, 5.761], [1.362, 9.572, 9.652], [0.396, 8.59, 7.477], [4.088, 7.032, 8.171], [5.14, 9.681, 6.642], [4.251, 5.845, 7.084], [2.614, 1.536, 12.219], [2.799, 9.393, 12.216], [8.25, 2.239, 13.693], [0.227, 7.25, 9.73], [9.982, 7.577, 12.276], [7.866, 5.01, 7.372], [4.957, 4.532, 6.445], [5.914, 10.472, 7.844], [8.005, 0.128, 9.383], [1.022, 4.642, 8.335], [4.654, 8.32, 7.381], [6.328, 2.151, 10.301], [6.605, 8.57, 9.911], [7.579, 8.41, 7.673], [7.849, 2.363, 8.111], [9.708, 1.544, 13.762], [9.134, 9.117, 5.6], [10.466, 1.364, 12.359], [1.551, 3.405, 7.423], [7.476, 4.472, 9.7], [1.189, 8.236, 8.825], [7.127, 9.758, 13.552], [0.086, 6.56, 11.171], [4.814, 6.789, 9.608], [7.139, 3.821, 8.191], [6.227, 4.138, 13.351], [9.204, 5.132, 5.229], [2.253, 4.747, 11.109], [6.347, 9.361, 5.567], [3.873, 10.435, 5.969], [2.077, 4.953, 9.486], [5.563, 9.601, 13.115], [7.524, 7.031, 5.486], [6.308, 6.108, 11.56], [1.184, 1.631, 9.998], [2.306, 0.413, 6.111], [3.504, 0.396, 10.056], [7.704, 5.474, 5.823], [7.001, 9.549, 8.667], [0.225, 5.644, 5.616], [2.143, 3.384, 5.881], [7.676, 8.526, 6.047], [5.615, 3.677, 7.662], [6.231, 4.824, 5.417], [2.024, 1.841, 5.378], [1.184, 3.632, 11.63], [8.878, 2.55, 10.547], [0.423, 7.21, 5.16], [0.58, 5.734, 7.21], [1.295, 9.807, 5.445], [1.266, 4.502, 5.052], [0.193, 8.676, 5.885], [5.799, 7.457, 10.772], [9.073, 4.123, 10.166], [7.725, 1.705, 9.656], [9.528, 5.299, 11.186], [8.088, 9.817, 14.858], [5.003, 0.424, 12.329], [3.491, 0.254, 11.714], [9.28, 6.052, 22.985], [9.088, 4.178, 18.607], [7.53, 8.805, 24.758], [5.783, 7.516, 24.378], [0.202, 2.388, 14.718], [2.285, 3.532, 22.795], [7.35, -0.202, 16.167], [4.034, 1.122, 24.817], [9.962, 5.753, 14.886], [7.403, -0.38, 21.19], [10.198, 2.267, 19.866], [9.287, 2.273, 24.383], [0.532, -0.312, 23.284], [5.788, 3.524, 22.798], [0.536, 1.122, 24.812], [7.581, 5.025, 15.216], [2.584, 5.472, 19.245], [5.72, 2.096, 19.107], [9.281, 7.517, 24.377], [9.793, 2.326, 17.898], [4.028, 8.806, 24.752], [7.532, 6.364, 24.805], [4.107, -0.18, 21.16], [0.836, 1.054, 17.42], [4.219, 4.398, 21.175], [6.018, 6.866, 15.549], [7.532, 4.933, 23.278], [9.057, 5.101, 16.754], [1.16, 7.75, 19.798], [2.812, 3.236, 17.208], [2.37, 4.047, 20.598], [9.215, 9.178, 19.389], [5.638, 9.152, 20.697], [4.029, 6.366, 24.804], [4.032, 3.562, 24.75], [2.281, 0.373, 20.509], [6.498, 0.537, 17.778], [0.528, 8.808, 24.749], [4.031, 4.935, 23.278], [9.195, 4.006, 20.612], [7.374, 4.827, 21.111], [7.536, 1.12, 24.819], [4.033, -0.312, 23.29], [0.534, 3.563, 24.746], [4.714, 2.992, 17.564], [5.786, 8.775, 22.8], [2.283, 6.055, 22.98], [5.787, 2.27, 24.385], [2.285, 0.802, 22.996], [5.179, 4.475, 16.141], [5.782, 6.049, 22.988], [2.479, 9.823, 18.829], [2.28, 8.778, 22.794], [9.284, 3.527, 22.795], [2.285, 2.274, 24.381], [5.785, 0.799, 23.003], [7.093, 3.096, 15.014], [0.432, 0.032, 21.137], [9.283, 0.803, 22.999], [7.534, -0.315, 23.291], [5.991, 9.492, 18.818], [0.543, 4.641, 21.171], [8.814, 8.375, 15.255], [2.281, 7.518, 24.374], [2.483, 9.156, 16.204], [6.031, 3.478, 20.653], [0.531, 4.937, 23.273], [7.537, 3.561, 24.753], [9.276, 8.778, 22.798], [8.999, 0.605, 20.471], [3.067, 7.325, 19.171], [0.533, 6.367, 24.8], [2.316, 4.227, 14.616], [6.332, 5.994, 13.844], [5.316, 8.377, 12.025], [4.654, 9.25, 14.381], [0.367, 3.917, 16.82], [4.379, 7.075, 17.645], [7.798, 6.955, 13.447], [4.592, 6.395, 13.582], [5.998, 2.072, 16.342], [5.742, 3.965, 11.247], [8.36, 0.995, 18.498], [5.717, 5.942, 17.17], [2.597, 2.198, 19.972], [7.44, 6.142, 17.677], [9.207, 6.355, 20.24], [4.214, 0.783, 17.432], [1.672, 3.078, 15.71], [9.45, 0.092, 14.432], [7.825, 2.361, 20.816], [9.964, 7.557, 19.232], [5.459, 4.624, 18.633], [3.119, 8.065, 13.747], [9.83, 7.344, 14.128], [0.986, 7.9, 14.401], [2.514, 0.2, 17.012], [10.019, 6.818, 17.565], [2.51, 1.349, 15.466], [3.759, 4.399, 11.387], [8.498, 3.06, 16.434]]}, "run_times": ["melt and quench of 2 cells with the learned potential PET-MAD, 64 runs (173 atoms): 2,274 to 6,916 s each on 4 vCPUs (AMD EPYC, Intel Xeon).", "r²SCAN relaxation in VASP, 128 runs (173 atoms): 1,358 to 14,206 s each on 16 vCPUs (AMD EPYC, Intel Xeon).", "HSE06 single point in VASP, 4 runs (173 atoms): 2,264 to 3,886 s each on 16 vCPUs (AMD EPYC, Intel Xeon)."]}